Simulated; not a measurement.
{"material": "MoRh₃ on AlGaN₂(0001)", "family": "contacts to nitride semiconductors", "design": {"semiconductor": "AlGaN2", "face": "(0001)", "contact": "MoRh3"}, "name": "MoRh₃ on AlGaN₂(0001)", "semiconductor": "AlGaN2", "semiconductor_face": "(0001)", "contact": "MoRh3", "contact_structure": "relaxed from COD 1523677", "contact_space_group": "P6_3/mmc", "spin": "none, so any magnetic order is left out", "terminating_element": null, "segregated_element": null, "method": "Periodic cells of alternating semiconductor and contact, each with two interfaces and its own orientation of the contact, which takes the strain. The learned potential PET-MAD chose each cell's endings and arrangement. Our DFT code then relaxed all but the semiconductor's middle in r²SCAN (PAW, 480 eV). A barrier joins r²SCAN's Fermi level to the bulk's HSE06 band edges through the electrostatic potential in that middle, with spin–orbit coupling in the valence edge. It is the named face's, and the interface energy is the mean of that face's and the opposite one's. The interface energy is against the bulk semiconductor and the strained contact, whose strain energy is the learned potential's, at the chemical potentials given, which are in the middle of any range that is left free, and against the pure element for any added atoms. That with no reservoir has each cell at the potentials that favour it least, of those that the two crystals allow with the difference between the two mixed elements held as given. A relaxation has settled once its forces are under 0.12 eV/Å and the next step promises under 0.03 eV, or once they are under 0.35 eV/Å and two steps have gained under 0.03 eV.", "check_against_measurements": {"summary": "This method failed its comparison with measurements on such contacts. Against published electron barriers of 13 contacts on GaN and AlN, it was 1.16 eV off (root mean square), though studies of n-type and p-type layers differ by more than that among themselves. Within one study, the difference between two contacts was 1.00 eV off, which is worse than the 0.42 eV of predicting none. AlGaN₂, BN, most compounds and interface energies are unchecked. That comparison came before the search was made to favour stoichiometric faces, and a rerun of most of its cases was still worse than predicting none. The calculated gaps of GaN and AlN are 3.15 and 5.61 eV, against a measured 3.43 (Liu et al., MRS Proceedings) and 6.02 (Physical Review B 82, 075208, 2010). So these values are this method's, and aren't known to be a real contact's.", "properties": {}}, "notes": ["with one cell, the barrier is that of the arrangement found, and another search could give a different one", "across this face the ordered alloy is a stack of pure planes, and each face is tried with only three of its four endings, so which parent compound's layer the contact meets, and a surplus of up to a plane, needn't be a preference", "on this polar face the barrier is rough, as the potential's slope in the semiconductor's middle is followed in a straight line to the face", "every interface is clean and at 0 K; the search lets the outer 3 to 4 Å of each crystal mix, which for a reactive metal can take up most or all of the contact, as that may be only 11 Å thick", "the search is short and can miss the lowest arrangement, and the barriers have no image lowering or band bending", "the k-mesh is shifted to leave out the zone's centre, so states at a band's very edge aren't sampled; a negative barrier means that the Fermi level lies in the band, and its size is rough", "VASP supplied the band edges' small steps from the k-mesh to the true extrema, and the spin–orbit shift", "the two mixed elements' chemical potentials differ as the energies of formation of AlN and GaN do, or as nearly as the contact allows", "in choosing the cells, any more or less N than a stoichiometric face has was priced at whichever end of the semiconductor's range of chemical potentials favours it least", "AlGaN₂ is an ordered crystal, which stands for the alloy with equal parts", "the search could add or remove outer atoms, so the element that meets the contact needn't be the one that usually ends this face"], "electron_barrier_eV": 2.34, "hole_barrier_eV": 1.84, "hse06_band_gap_eV": 4.18, "interface_energy_J_per_m2": 1.38, "interface_energy_with_no_reservoir_J_per_m2": 1.84, "values_are": "means over the cells", "cells_without_a_result": 0, "barrier_standard_error_eV": 0.27, "barrier_standard_error_is": "from the 0.27 eV by which such a contact's cells usually scatter", "chemical_potentials_against_the_elements_eV": {"Al": -2.6, "Ga": -0.65, "N": -0.65, "Mo": -0.52, "Rh": -0.17}, "cells": [{"contact_face": "(0001)", "contact_strains_percent": [-0.2, -0.2], "area_angstrom2": 25.7, "formula": "Al12Ga14Mo7N24Rh22", "electron_barrier_eV": 2.34, "hole_barrier_eV": 1.84, "interface_energy_J_per_m2": 1.38, "rough_electron_barrier_at_the_opposite_face_eV": 2.08, "k_mesh": [6, 6, 1], "largest_force_eV_per_angstrom": 0.07, "relaxation_settled": true, "thickest_mixed_layer_angstrom": 0.0, "contact_atoms": 29, "contact_atoms_over_3.6_angstrom_from_the_semiconductors": 21, "structure_from_the_learned_potential": {"lattice_angstrom": [[0.0, 5.448, 0.0], [-4.718, -2.724, 0.0], [-0.323, -1.966, 37.883]], "species": ["Rh", "Rh", "Mo", "Rh", "Mo", "Rh", "Rh", "Rh", "Rh", "Ga", "Ga", "N", "N", "N", "Al", "Al", "Al", "N", "N", "N", "Ga", "Ga", "Ga", "N", "N", "N", "Al", "Al", "Al", "N", "N", "N", "Ga", "Ga", "Ga", "N", "N", "N", "Al", "Al", "Al", "N", "N", "N", "Ga", "Ga", "Ga", "N", "N", "N", "Al", "Al", "Al", "N", "N", "N", "Ga", "Ga", "Ga", "Mo", "Rh", "Rh", "Rh", "Rh", "Rh", "Rh", "Mo", "Mo", "Rh", "Rh", "Rh", "Rh", "Mo", "Rh", "Rh", "Mo", "Rh", "Rh", "Rh"], "cartesian_positions_angstrom": [[-2.791, -0.771, -14.077], [-0.465, 0.628, -14.055], [-2.865, 1.961, -14.035], [-0.478, 3.35, -14.046], [-4.348, -0.683, -11.989], [-2.127, 0.592, -11.871], [-2.07, 3.293, -11.804], [-4.492, 2.01, -11.79], [-0.542, 1.498, -9.868], [-3.048, 1.96, -9.843], [-1.403, 4.543, -9.809], [-3.145, 1.819, -7.907], [-1.57, 4.535, -7.884], [-4.71, -0.904, -7.849], [-3.159, -0.006, -7.334], [-4.709, -2.705, -7.307], [-1.554, 2.715, -7.305], [-3.143, 0.004, -5.441], [0.001, -0.005, -5.424], [-1.579, 2.726, -5.423], [-4.716, -0.906, -4.76], [-1.576, 4.542, -4.754], [-3.146, 1.814, -4.751], [-4.718, -0.908, -2.798], [-1.573, 4.54, -2.798], [-3.145, 1.816, -2.798], [-3.145, 0.0, -2.226], [0.0, 0.0, -2.226], [-1.573, 2.724, -2.226], [-3.145, 0.0, -0.334], [0.0, 0.0, -0.334], [-1.573, 2.724, -0.334], [-4.718, -0.908, 0.334], [-1.573, 4.54, 0.334], [-3.145, 1.816, 0.334], [-4.718, -0.908, 2.3], [-1.573, 4.54, 2.3], [-3.145, 1.816, 2.3], [-3.145, 0.0, 2.872], [0.0, 0.0, 2.872], [-1.573, 2.724, 2.872], [-3.146, 0.001, 4.773], [-0.001, 0.001, 4.764], [-1.574, 2.725, 4.769], [-4.721, -0.911, 5.429], [-1.569, 4.541, 5.429], [-3.148, 1.821, 5.429], [-3.15, 1.823, 7.396], [-0.004, 1.809, 7.396], [-1.563, 4.541, 7.397], [-3.146, 0.001, 7.939], [-1.573, 2.725, 7.96], [-4.718, -2.722, 7.985], [-3.147, 0.002, 9.814], [-1.574, 2.725, 9.86], [-4.72, -2.723, 9.922], [-1.606, -0.901, 10.564], [-3.136, 1.787, 10.564], [-4.698, -0.883, 10.564], [-4.725, -2.724, 13.002], [-2.347, 1.346, 12.951], [-4.72, 0.017, 12.952], [-2.381, -1.37, 12.951], [-3.16, 2.71, 15.112], [-0.8, 4.097, 15.111], [-0.778, 1.362, 15.114], [-3.152, 0.0, 15.049], [-4.726, -2.722, 17.306], [-2.362, 1.355, 17.29], [-2.372, -1.362, 17.29], [-4.722, 0.009, 17.29], [-0.796, 4.088, 19.471], [-3.156, -0.0, 19.463], [-0.792, 1.366, 19.468], [-3.15, 2.722, 19.47], [-4.722, -2.714, 21.643], [-2.368, 1.348, 21.644], [-2.37, -1.354, 21.648], [-4.726, 0.004, 21.646]]}, "structure_relaxed_in_r2scan": {"lattice_angstrom": [[0.0, 5.448, 0.0], [-4.718, -2.724, 0.0], [-0.282, -1.974, 37.825]], "species": ["Rh", "Rh", "Mo", "Rh", "Mo", "Rh", "Rh", "Rh", "Rh", "Ga", "Ga", "N", "N", "N", "Al", "Al", "Al", "N", "N", "N", "Ga", "Ga", "Ga", "N", "N", "N", "Al", "Al", "Al", "N", "N", "N", "Ga", "Ga", "Ga", "N", "N", "N", "Al", "Al", "Al", "N", "N", "N", "Ga", "Ga", "Ga", "N", "N", "N", "Al", "Al", "Al", "N", "N", "N", "Ga", "Ga", "Ga", "Mo", "Rh", "Rh", "Rh", "Rh", "Rh", "Rh", "Mo", "Mo", "Rh", "Rh", "Rh", "Rh", "Mo", "Rh", "Rh", "Mo", "Rh", "Rh", "Rh"], "cartesian_positions_angstrom": [[-2.855, -0.759, -14.061], [-0.512, 0.638, -14.048], [-2.91, 1.96, -13.993], [-0.522, 3.337, -14.047], [-4.427, -0.698, -11.967], [-2.178, 0.583, -11.853], [-2.142, 3.308, -11.834], [-4.523, 1.966, -11.812], [-0.514, 1.498, -9.88], [-3.053, 1.98, -9.842], [-1.39, 4.525, -9.809], [-3.148, 1.82, -7.905], [-1.572, 4.536, -7.885], [-4.713, -0.905, -7.832], [-3.16, -0.005, -7.334], [-4.711, -2.705, -7.307], [-1.555, 2.716, -7.308], [-3.138, 0.006, -5.434], [0.001, -0.006, -5.416], [-1.579, 2.727, -5.418], [-4.715, -0.905, -4.766], [-1.575, 4.542, -4.756], [-3.145, 1.814, -4.754], [-4.718, -0.908, -2.798], [-1.573, 4.54, -2.798], [-3.145, 1.816, -2.798], [-3.145, 0.0, -2.226], [0.0, 0.0, -2.226], [-1.573, 2.724, -2.226], [-3.145, 0.0, -0.334], [0.0, 0.0, -0.334], [-1.573, 2.724, -0.334], [-4.718, -0.908, 0.334], [-1.573, 4.54, 0.334], [-3.145, 1.816, 0.334], [-4.718, -0.908, 2.3], [-1.573, 4.54, 2.3], [-3.145, 1.816, 2.3], [-3.145, 0.0, 2.872], [0.0, 0.0, 2.872], [-1.573, 2.724, 2.872], [-3.145, -0.0, 4.769], [-0.0, -0.0, 4.758], [-1.573, 2.724, 4.766], [-4.72, -0.914, 5.428], [-1.567, 4.541, 5.429], [-3.15, 1.82, 5.429], [-3.154, 1.824, 7.39], [-0.003, 1.802, 7.389], [-1.562, 4.543, 7.39], [-3.146, -0.0, 7.937], [-1.572, 2.723, 7.954], [-4.718, -2.725, 8.002], [-3.146, -0.001, 9.799], [-1.572, 2.723, 9.834], [-4.718, -2.725, 9.947], [-1.62, -0.92, 10.56], [-3.112, 1.779, 10.562], [-4.703, -0.862, 10.565], [-4.727, -2.725, 12.943], [-2.381, 1.369, 12.96], [-4.723, -0.009, 12.963], [-2.353, -1.349, 12.962], [-3.159, 2.722, 15.113], [-0.789, 4.097, 15.113], [-0.79, 1.355, 15.114], [-3.152, -0.001, 15.012], [-4.729, -2.728, 17.263], [-2.366, 1.358, 17.283], [-2.368, -1.362, 17.275], [-4.728, 0.007, 17.277], [-0.802, 4.089, 19.443], [-3.153, 0.005, 19.429], [-0.795, 1.369, 19.443], [-3.146, 2.723, 19.444], [-4.727, -2.727, 21.611], [-2.372, 1.352, 21.613], [-2.375, -1.358, 21.609], [-4.731, 0.008, 21.602]]}}], "notes_on_the_results": {"notes": ["the search could add or remove atoms at the chemical potentials given, as if from a reservoir, and the interface energy includes what that gained; had the two crystals been their only source, with pure elements left over or the alloy's proportions shifted, the same cells would give 1.84 J/m², or less if those elements reacted in turn"]}, "run_times": ["structure search with the learned potential PET-MAD (79 atoms): 510 s on 16 vCPUs (AMD EPYC).", "r²SCAN relaxation in our DFT code (79 atoms): 250 s on 16 vCPUs (Intel Xeon).", "r²SCAN single point in our DFT code (79 atoms): 651 s on 16 vCPUs (Intel Xeon)."]}